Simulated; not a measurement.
{"formula": "LaTiNbO6", "space_group": "C2", "property": "Seebeck coefficient against doping and temperature", "of": {"carriers": "holes"}, "method": {"name": "Boltzmann equation at a constant relaxation time, on HSE06's bands with spin–orbit coupling, as our own script fitted them to its levels and r²SCAN's", "program": "The DFT code and BoltzTraP2 26.3.1", "known_error": "In our only tests with gaps over 1 eV in r²SCAN, on three oxides and TiCoSb, whose gaps reach 2.2 eV, it fell short of all 14 measured coefficients, typically by a third."}, "notes": ["BoltzTraP2 interpolated the bands from 162 k-points that symmetry leaves distinct, and misses further points near the edges by about 3 meV.", "Each mass is that of one parabolic band with as many holes and the same conductivity or Seebeck coefficient.", "The values without an axis are for grains of all orientations side by side. In so low a symmetry the axes are the conductivity's principal ones, which are found anew at each doping and temperature.", "While one sign of carrier conducts, the coefficient depends on how the relaxation time changes with energy, and not on its length. The second set of values has scattering in proportion to the density of states, which in doped crystals missed measurements by more, nearly always falling short, and sometimes had the wrong sign.", "Doping only moves the Fermi level in the static crystal's bands, which is crude at 10²¹ per cm³. Phonon drag and polarons are left out, and whether the crystal can be so doped or so heated isn't calculated.", "The remaining notes are on the crystal's structure and ground state.", "In a wide-gap oxide of Ti, V, Nb, Ta, Mo or W, the gap in r²SCAN is typically 0 to 15% below the measured edge of absorption, by our tests."], "caution": "Some of these results are doubtful; see the notes after them.", "structure": {"cell": {"a": 11.191, "b": 8.858, "c": 5.273, "beta": 115.06}, "sites": [["La", "2a", 0, 0, 0], ["La", "2b", 0, 0.3796, 0.5], ["Ti", "4c", 0.236, 0.6059, 0.2023], ["Nb", "4c", 0.2304, 0.77, 0.6955], ["O", "4c", 0.1411, 0.6063, 0.7931], ["O", "4c", 0.1406, 0.1498, 0.4041], ["O", "4c", 0.141, 0.2279, 0.9029], ["O", "4c", 0.1406, 0.7678, 0.2865], ["O", "4c", 0.1404, 0.9343, 0.7724], ["O", "4c", 0.1462, 0.4467, 0.2785]], "relaxed_in": "r²SCAN", "starting_structure": "a calculated one from the Materials Project"}, "values": {"net_doping_per_cm3": [1e+18, 1e+19, 1e+20, 1e+21], "seebeck_coefficient_microvolt_per_K": {"300 K": [683, 485, 292, 127], "600 K": [790, 592, 395, 207], "900 K": [842, 644, 446, 252]}, "seebeck_coefficient_with_scattering_by_density_of_states_microvolt_per_K": {"300 K": [590, 392, 200, 47], "600 K": [710, 512, 315, 133], "900 K": [776, 578, 381, 191]}, "seebeck_coefficient_by_axis_microvolt_per_K": {"best conducting": {"300 K": [693, 496, 302, 134], "600 K": [791, 593, 396, 205], "900 K": [837, 639, 441, 245]}, "second": {"300 K": [662, 464, 271, 112], "600 K": [779, 581, 384, 199], "900 K": [835, 637, 439, 275]}, "third": {"300 K": [682, 485, 291, 123], "600 K": [801, 603, 406, 220], "900 K": [863, 665, 467, 246]}}, "conductivity_over_relaxation_time_1e18_per_ohm_m_s": {"300 K": [0.0076, 0.076, 0.72, 5.2], "600 K": [0.0043, 0.043, 0.42, 3.7], "900 K": [0.0031, 0.031, 0.31, 2.9]}, "conductivity_over_relaxation_time_by_axis_1e18_per_ohm_m_s": {"best conducting": {"300 K": [0.012, 0.12, 1.2, 9.2], "600 K": [0.0073, 0.072, 0.72, 6.4], "900 K": [0.0052, 0.052, 0.52, 4.9]}, "second": {"300 K": [0.0061, 0.06, 0.56, 3.5], "600 K": [0.003, 0.03, 0.29, 2.5], "900 K": [0.0021, 0.021, 0.21, 1.9]}, "third": {"300 K": [0.0045, 0.045, 0.43, 3.1], "600 K": [0.0026, 0.026, 0.25, 2.3], "900 K": [0.002, 0.02, 0.2, 1.9]}}, "fermi_level_below_the_valence_band_top_eV": {"300 K": [-0.14, -0.08, -0.02, 0.05], "600 K": [-0.36, -0.24, -0.12, 0.01], "900 K": [-0.6, -0.42, -0.24, -0.06]}, "conductivity_mass_in_electron_masses": {"300 K": [3.7, 3.7, 3.9, 5.4], "600 K": [6.6, 6.6, 6.7, 7.6], "900 K": [9.0, 9.0, 9.1, 9.7]}, "seebeck_mass_in_electron_masses": {"300 K": [4.3, 4.4, 4.4, 4.8], "600 K": [5.0, 5.0, 5.0, 5.1], "900 K": [5.0, 5.0, 5.0, 5.0]}, "highest_power_factor_over_relaxation_time_1e10_W_per_m_K2_s": {"300 K": 9.0, "600 K": 16, "900 K": 18}, "doping_at_that_power_factor_per_cm3": {"300 K": 5e+20, "600 K": 1e+21, "900 K": 1e+21}, "seebeck_coefficient_at_that_power_factor_microvolt_per_K": {"300 K": 166, "600 K": 207, "900 K": 252}, "gap_of_these_bands_eV": 4.92}, "ground_state": {"method": "r²SCAN", "program": "dft", "energy_above_hull_meV_per_atom": 14, "magnetic_order": "none"}, "notes_on_the_results": {"notes": ["The bands are r²SCAN's, corrected by a fit to HSE06's own levels at 38 k-points. Near the edges the fit misses a point that is left out of it by about 4 meV, on average.", "The bands have a gap of 4.92 eV, against a gap of 3.76 eV in r²SCAN with spin–orbit coupling. HSE06 places f bands only roughly, so these results would be unreliable if the narrow f bands of La lay near a band edge, which this calculation doesn't tell.", "Within 0.3 eV of their top, the valence bands have maxima at a point near k = (0, 0.6, 0) (2 valleys), at the zone-boundary point k = (0.5, 0.5, −0.5) (2 valleys, 0.15 eV lower), at Γ (one valley, in one spin–orbit branch, 0.18 eV lower), at the zone-boundary point k = (1, 0, 0) (one valley, 0.22 eV lower) and further off at other points. Here k is in the reciprocal axes of the conventional cell. Valleys with a barrier of under 15 meV between them count as one. Where the coupling parts the spins, a valley that is named for a point may lie beside it.", "The highest power factor is sought among the dopings of 10¹⁷ to 10²¹ per cm³ that give the coefficient the carriers' own sign, and leave the Fermi level within 0.5 eV of the gap. At 600 and 900 K it is still rising at one of those limits.", "The remaining notes are on the crystal's structure and ground state.", "The crystal lies 14 meV per atom above another structure of this formula, one from the Materials Project in space group Pna2_1."]}, "run_times": {"this_property": ["r²SCAN+SOC single point with band energies, 5 runs (18 atoms, 45 k-points): from 12 s (bands at 8 k-points) to 61 s (bands at 54 k-points) on 16 vCPUs, summing to 3.2 min.", "Gaussian-process model of a hybrid's correction to the bands, 3 runs: 1 to 2 s each on 4 vCPUs (AMD EPYC), summing to 5 s.", "HSE06+SOC single point with band energies, 2 runs (18 atoms, 18 k-points, light settings): 2.0 min (bands at 12 k-points) and 2.7 min (bands at 18 k-points) on 16 vCPUs (AMD EPYC).", "BoltzTraP2, band interpolation and Boltzmann transport (18 atoms, 46 bands, 162 irreducible k-points): 11 s on 4 vCPUs (AMD EPYC).", "BoltzTraP2, band interpolation and search for valleys (18 atoms, 46 bands, 162 irreducible k-points): 3 s on 4 vCPUs (AMD EPYC).", "Together these used 2.1 vCPU-hours."]}}